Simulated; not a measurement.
{"formula": "Mn3Co", "space_group": "Immm", "property": "altermagnetism and spin splitting", "method": {"name": "r²SCAN", "program": "dft", "known_error": "Its classing of a given order agreed with a second analysis for all 137 antiferromagnets in our tests, so it is as sure as the calculated order and structure."}, "notes": ["These values belong to the calculated collinear order, which may well not be the real one, and another order would have others.", "The remaining notes are on the crystal's structure and ground state.", "r²SCAN puts the magnetic metals Cr, Fe and Co too low in energy beside many of their compounds, so one that has been made can seem unstable, most of all where that element is among its competing phases.", "r²SCAN can give a metal moments that are too large, or that the real one lacks, and can choose the wrong order.", "r²SCAN's large moments on Mn made several metals' volumes over 5% too large in our tests."], "caution": "The crystal's structure or ground state is in some doubt; see the notes after the results.", "structure": {"cell": {"a": 3.097, "b": 4.117, "c": 8.114}, "sites": [["Mn", "2a", 0, 0, 0], ["Mn", "4j", 0.5, 0, 0.2535], ["Co", "2c", 0.5, 0.5, 0]], "relaxed_in": "r²SCAN", "starting_structure": "a calculated one from the Alexandria database"}, "values": {"is_altermagnet": false, "largest_spin_moment_within_a_sphere_μB": 3.48}, "ground_state": {"method": "r²SCAN", "program": "dft", "energy_above_hull_meV_per_atom": 46, "magnetic_order": "antiferromagnetic"}, "notes_on_the_results": {"notes": ["In the calculated order, spins are parallel out to 2.53 Å, and opposed in all of the Mn1–Mn2 pairs at 2.57 Å and in none of the Co–Mn1 pairs at 2.58 Å. An element's sites are numbered as they come in the structure. The real crystal's pattern can be another.", "It isn't an altermagnet, since a translation takes one spin's atoms to the other's, which makes the two spins' bands the same at every k-point. None of the orders that were searched is one.", "The remaining notes are on the crystal's structure and ground state.", "The crystal's relaxation moved far from the starting structure.", "The crystal's relaxation began in space group Imm2 with 4 atoms in the primitive cell, and ended within 0.03 Å of the higher symmetry of space group Immm."]}}